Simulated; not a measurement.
{"formula": "Na4MgTeO6", "space_group": "C2", "property": "point defect", "of": {"defect": "interstitial O"}, "method": {"name": "HSE06 supercell at one k-point, with the atoms held where r²SCAN left them after a search in PBEsol, and corrected for its size", "program": "VASP 6.6.1, with our DFT code for the band gap and the permittivities, and pydefect 0.10.1 for the correction"}, "notes": ["Charges from +2 to −2 were calculated, in a supercell of 96 atoms whose images lie 10.9 Å apart. There, at one mean-value k-point, away from Γ, VASP relaxed 16 defect structures with PBEsol, and then, with r²SCAN, the best at each charge that the defect held. A relaxation stops, often at its first step in the second functional, once it is predicted to gain under 4 meV more in the first or 8 meV in the second, and that gain is counted. One that runs out of steps may have up to 50 meV left. The size correction (after Kumagai and Oba) uses a static permittivity of 6.8 to 10.8 by axis.", "Each charge's spin was chosen at a k-point that splits degenerate levels, and in PBEsol unless another came close there, so a higher one may be the true one. Only its likeliest places were calculated, so a lower one may have been missed. Only the nearest neighbours are listed, so longer bonds may be left out.", "The remaining notes are on the crystal's structure and ground state.", "The gap in r²SCAN is typically 20 to 30% too narrow, by our tests."], "caution": "Some of these results are doubtful; see the notes after them.", "structure": {"cell": {"a": 5.449, "b": 9.397, "c": 5.67, "beta": 109.25}, "sites": [["Na", "2a", 0, 0, 0], ["Na", "2a", 0, 0.3177, 0], ["Na", "2a", 0, 0.6637, 0], ["Na", "2b", 0, 0.1597, 0.5], ["Mg", "2b", 0, 0.8273, 0.5], ["Te", "2b", 0, 0.4927, 0.5], ["O", "4c", 0.2001, 0.6477, 0.7077], ["O", "4c", 0.225, 0.4811, 0.296], ["O", "4c", 0.2361, 0.351, 0.709]], "relaxed_in": "r²SCAN", "starting_structure": "a guess, made by putting other elements into another crystal's structure, and relaxing or resizing it with learned potentials"}, "values": {"host_band_gap_eV": 4.6, "stable_charges": [1, 0], "transition_levels": [{"charges": "+1/0", "above_valence_band_eV": 1.4, "below_conduction_band_eV": 3.2}]}, "ground_state": {"method": "r²SCAN", "program": "our DFT code", "energy_above_hull_meV_per_atom": 0, "magnetic_order": "none"}, "notes_on_the_results": {"notes": ["VASP then ran HSE06 on five of the defect's structures and on the perfect cell, with the atoms held. Those are the states that were stable in r²SCAN or might become so, and the hybrid hasn't tested any other charge. The valence-band top is the perfect cell's highest level, moved by r²SCAN's step from its k-point to the true top, and the gap of 4.6 eV is HSE06's by our DFT code. These values leave out spin–orbit coupling, which hardly changes the ground state's gap.", "As the Fermi level rises through the gap, the defect's charge goes from +1 to 0. (+1/0) lies 1.40 eV above the valence-band top and 3.20 eV below the conduction-band bottom. No negative state was found to be stable in the gap (though the crossing (0/−1) lies only 0.38 eV inside the conduction band).", "Counting from the valence-band top, the study from r²SCAN's energies, in the same gap, has (+1/0) at 1.48 eV.", "At a charge of 0, it has 1 O at 1.46 Å. At a charge of +1, with one unpaired electron and 87% of the atoms' spin on two O, it has 1 O at 1.35 Å.", "At a charge of +1, HSE06 leaves a force of 1.8 eV/Å, net of any in the perfect cell, on an atom, so that state might gain up to some tenths of an eV by relaxing.", "HSE06 often makes so wide a gap too narrow, by a few tenths of an eV or, in the widest, by over 2 eV, so levels may lie further from one edge or both than is given, and one just inside the true gap may be missed.", "Another form of this crystal is 1 meV per atom lower, so this one may be unstable to a distortion that this supercell can't hold."], "on_the_method": {"known_error": "This sort of defect wasn't checked systematically, but donors' levels deeper than 0.1 eV were 0.3 eV from measured ones on average, and anion vacancies' 0.5 eV."}}, "run_times": {"this_property": ["Our DFT code, r²SCAN single point (12 atoms, 84 k-points): 12 s on 4 vCPUs (Intel Xeon).", "Our DFT code, HSE06 single point with band energies (12 atoms, 36 k-points, bands at 1 k-point): 48 s on 16 vCPUs (Intel Xeon).", "Our DFT code, r²SCAN single point with band energies (12 atoms, 135 k-points, bands at 4 k-points): 17 s on 4 vCPUs (Intel Xeon).", "Our DFT code, r²SCAN DFPT Γ-point phonons, permittivity and Born charges with their ground state (12 atoms, 84 k-points, further k-points of its own for the field's response): 41 s on 16 vCPUs (Intel Xeon).", "pydefect, finite-size charge corrections, 19 runs: 1 to 2 s each on 4 vCPUs, summing to 35 s.", "Its runs, timed or not, include those on the perfect crystal, and the semilocal search for the defect's structures."]}}